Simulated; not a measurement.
{"fragment": "Al(CH3)2", "formula": "AlC2H6", "covered_by": "Sc*, 12 in the cell, or 10.3 a nm²", "face": "Al₃Sc(111)", "about": "Part of a network of reactions for the thermal atomic layer deposition of Al3Sc on itself. The slab was cut from the crystal at rev-vdW-DF2's lattice (a = 4.094 Å), and is 7.3 Å thick, with its lowest 50% of atoms held and Al and Sc outermost. In rev-vdW-DF2 it had the lowest surface energy of 9 endings of 5 low-index faces that aren't polar, each in its smallest cell, at chemical potentials midway between those of the film's equilibria with its two neighbouring solids. In rev-vdW-DF2's tests of this slab with Cl, CO and an adatom, a finer k-mesh than the energies' moved an energy of adsorption by up to 0.03 eV (2.3%), a wider cell (where the site was the same) by 0.04 eV (2.8%), and more held layers by 0.11 eV (7.6%), where the percentages are of those energies' mean size.", "method": "Plane-wave PAW DFT in our DFT code. rev-vdW-DF2 made the structures and vibrations, from starts that learned potentials proposed, and r²SCAN+rVV10, optB88-vdW and RPBE are single points on those structures. optB88-vdW is close kin to rev-vdW-DF2, so their agreement shows little. RPBE has no dispersion, so it binds large fragments too weakly, to the slab and to each other. A star marks what is adsorbed. Energies are electronic, with no zero-point energy unless they say so. PET-MAD ran with D3 dispersion. The slab is Al48Sc16, with its lowest 32 atoms held, in a cell of 1.16 nm² by 27.5 Å, with a dipole correction. Its k-mesh is 2×2 shifted for structures and 3×3 shifted for energies, which are extrapolated from a Gaussian smearing of 0.2 eV. Each energy had a search for lower electronic states. rev-vdW-DF2's also tested for a magnet, and the other methods have spin only where it found one. But r²SCAN+rVV10, which favours magnets, was tried with spin on this layer in any case. In a bond or a structure the slab's atoms are marked (s) and the layer's (l), and z is from the slab's highest atom under the layer alone. Atoms count as bonded within 1.22 times the sum of their covalent radii plus 0.1 Å, and hollows of different stacking aren't told apart. Wavenumbers are with the slab held still, so by the reduced mass the stretch of a bond to one of its atoms is too low, by up to about half where that atom is much the lighter. The layer is held still too, so the stretch of a heavy atom's bond to one of its light atoms can be several times too low. The layer serves as the surface. Its atoms stay near their places in the lowest arrangement found in which all touch the slab, and none of the slab's moves by over about 1.8 Å. Each energy is taken against that layer alone. Whatever the equation names is added to the whole layer. Whether such a layer would form, or last at a process's temperature, isn't tested here.", "the_layer_alone_in_rev-vdW-DF2": {"copies_by_their_bonds": {"Sc to 3 Al": 8, "Sc to 1 Sc": 4}, "contacts_of_bonding_length_between_copies": {"Sc–Sc": 36}}, "known_errors": ["Against 9 binding energies of H, O and small molecules on Ru, Rh and Ir, derived from measurements, the mean absolute error was 0.33 eV (29% of the mean size) in rev-vdW-DF2, 0.49 (43%) in r²SCAN+rVV10, 0.33 (29%) in optB88-vdW and 0.29 (25%) in RPBE. In rev-vdW-DF2, all of them were too strong. RPBE's error is mostly that of NH₃ and two alkanes, which it binds too weakly or not at all. In rev-vdW-DF2, 7 differences between them of over 0.2 eV (0.61 on average) were 25% off, and 100% had the right sign. So rev-vdW-DF2 missed our pass mark (0.2 eV and 25%, with differences under 50% off and 85% right in sign). Trends between faces are barely tested. No measured case had a halogen, a precursor or a large ligand, or was on Mo or a compound.", "In all 26 whole reactions that were checked against tabulated enthalpies (of metal halides, carbonyls and RuO₄), all four methods put the way from the gaseous precursor to the film too far uphill, by a mean 1.6 to 1.9 eV a molecule (47% to 57% of the mean size). Their spread doesn't show this error, and how it's shared among the steps is unknown.", "That check is of clean faces. Among spectators only two values were checked, water's binding among O on Ru and CO's barrier to burning among O on Rh (with 0.44 of a layer, against the measured 0.5), and the mean absolute error was 0.18 eV (20% of the mean size) in rev-vdW-DF2, 0.33 (37%) in r²SCAN+rVV10, 0.18 (21%) in optB88-vdW and 0.27 (30%) in RPBE. These are too few for a pass.", "A lower arrangement may exist. A fragment that is no step's reactant has seldom had such a start.", "Of 161 random states and tops on covered faces, a search twice as long from another seed found one lower by over 0.1 eV for 29 (18%), by 1.12 eV at most, and only a higher one for 25. It found one for 1 of the 2 that had none.", "In 14 random cases with no spin in the narrower cells, VASP's r²SCAN+rVV10 gave the saddles' heights over their two ends within 0.008 eV of this program's on average (1.0% of their mean size), and 0.04 eV at worst."], "search": "The learned potential PET-MAD relaxed 112 starts, and then 64 changes to the lowest. Another learned potential relaxed the lowest again, with more starts. DFT relaxed 5 of the proposed structures.", "reaction": "Al(solid) + 2 CH4(g) → Al(CH3)2* + H2(g)", "its_energy_eV": {"covered": {"rev-vdW-DF2": -0.34, "r²SCAN+rVV10": -0.39, "optB88-vdW": -0.49, "RPBE": 0.22, "range": "0.71 eV, 197% of their mean size (0.15 eV without RPBE)", "signs": "differ, but only by RPBE's"}, "clean": {"rev-vdW-DF2": 0.29, "r²SCAN+rVV10": 0.33, "optB88-vdW": 0.14, "RPBE": 0.91}}, "rise_from_the_clean_face_eV": {"rev-vdW-DF2": -0.63, "r²SCAN+rVV10": -0.72, "optB88-vdW": -0.64, "RPBE": -0.7, "range": "0.09 eV, 13% of their mean size (0.09 eV without RPBE)", "signs": "agree"}, "in_rev-vdW-DF2": {"bonded": "Al to 4 Sc; C to 1 Sc (×2)", "bonded_on_the_clean_face": "Al to 2 Al and 1 Sc; C to 1 Sc", "bonds_to_the_slab_Å": {"Al1–Sc(l)": [2.74, 2.8, 2.8, 3.12], "C2–Sc(l)": [2.36], "C6–Sc(l)": [2.36]}, "own_bonds_Å": {"Al1–C2": 2.12, "C2–H3": 1.1, "C2–H4": 1.12, "C2–H5": 1.12, "Al1–C6": 2.12, "C6–H7": 1.12, "C6–H8": 1.12, "C6–H9": 1.1}, "bader_charge_e": -1.35, "bader_charges_e": {"Al1": 0.24, "C2": -0.77, "H3": 0.04, "H4": -0.03, "H5": -0.03, "C6": -0.77, "H7": -0.03, "H8": -0.03, "H9": 0.04}, "work_function_eV": {"the_layer_alone": 3.72, "with_it": 3.33}, "wavenumbers_cm-1": "89 94 105 138 208 233 242 307 313 426 479 510 567 594 605 1149 1158 1385 1396 1411 1415 2767 2768 2836 2838 2994 2998", "structure_Å": "Al1 0.00 0.00 4.54; C2 -1.29 -1.27 5.65; H3 -1.08 -0.93 6.68; H4 -1.04 -2.36 5.67; H5 -2.39 -1.14 5.54; C6 0.46 1.75 5.65; H7 -0.20 2.64 5.54; H8 1.52 2.08 5.66; H9 0.27 1.40 6.68; Sc(l) -1.88 1.09 2.30; Sc(l) 1.04 -0.60 2.08; Sc(l) 0.84 2.43 3.43; Sc(l) -1.68 -1.94 3.43"}, "doubts": ["Some of these results are doubtful; see the notes after them."], "notes_on_the_results": {"doubts": ["The layer alone has a moment in r²SCAN+rVV10 that differs from rev-vdW-DF2's by over 2 μB, so that energy may include the slab's own magnetism."]}, "run_times": ["a search for a fragment's layers with the learned potential PET-MAD (84 atoms): 1,214 s on 16 vCPUs (AMD EPYC).", "anneals by molecular dynamics, and relaxations with a learned potential, and not DFT (76 atoms): 94 s on one shared H100.", "relaxations with a learned potential, and not DFT, 2 runs (76 to 85 atoms): 1 to 55 s each on one shared H100.", "rev-vdW-DF2 relaxation of a slab in our DFT code, 10 runs (76 to 85 atoms): 85 to 500 s each on 16 vCPUs (AMD EPYC, Intel Xeon).", "rev-vdW-DF2 single point on a slab in our DFT code, with a search for lower electronic states, 4 runs (76 to 85 atoms): 24 to 715 s each on 16 vCPUs (AMD EPYC, Intel Xeon).", "a search for a fragment's poses with the learned potential PET-MAD (85 atoms): 596 s on 16 vCPUs (AMD EPYC).", "r²SCAN+rVV10 single point on a slab in our DFT code, with a search for lower electronic states, 4 runs (76 to 85 atoms): 164 to 5,135 s each on 16 vCPUs (AMD EPYC, Intel Xeon).", "optB88-vdW single point on a slab in our DFT code, with a search for lower electronic states, 2 runs (76 to 85 atoms): 48 to 198 s each on 16 vCPUs (AMD EPYC, Intel Xeon).", "RPBE single point on a slab in our DFT code, with a search for lower electronic states, 2 runs (76 to 85 atoms): 48 to 55 s each on 16 vCPUs (AMD EPYC, Intel Xeon).", "rev-vdW-DF2 force constants of an adsorbate by finite differences in our DFT code, 2 runs (85 atoms): 313 to 537 s each on 16 vCPUs (AMD EPYC)."]}